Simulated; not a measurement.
{"film": "CuAl2", "face": "θ-CuAl₂(001)", "precursor": "Cu(P(CH3)3)Cp", "co_reactants": ["Al(CH3)3"], "abbreviations": {"CpH": "cyclopentadiene, C5H6", "Cp": "cyclopentadienyl, C5H5"}, "about": "A calculated cycle of thermal atomic layer deposition (ALD), in growth on one face of the film itself, so it says nothing of nucleation on another material. Its values are calculated, and use a measurement only where they say so. The precursor and the process may never have been tried, and volatility wasn't calculated. * marks an adsorbed species, (g) a gas and (s) a solid. Formulas show which atoms are joined, and no multiple bonds.", "caveat": "In rev-vdW-DF2's tests of this slab with Cl, CO and an adatom, a finer k-mesh than the energies' moved an energy of adsorption by up to 0.07 eV (5.8%), a wider cell (where the site was the same) by 0.02 eV (1.8%), and more held layers by 0.10 eV (8.0%), where the percentages are of those energies' mean size. The film is taken to be this form of the crystal, though it may grow in another, or be amorphous.", "series": ["Thermal ALD on θ-CuAl₂(001) with Al(CH3)3, in which the metal's precursor changes", "Thermal ALD on θ-CuAl₂(001) from Cu(P(CH3)3)Cp, in which the co-reactant changes", "Thermal ALD from Cu(P(CH3)3)Cp and Al(CH3)3, in which the film or its face changes"], "conditions": "Cu(P(CH3)3)Cp at 10 Pa for 2 s, then Al(CH3)3 at 100 Pa for 10 s, each followed by 5 s in vacuum. Single Al(CH3)3 units are in equilibrium with larger molecules, which are taken to land as such units with no barrier.", "method": {"slab": "The slab was cut from the crystal at rev-vdW-DF2's lattice (a = 6.044, c = 4.870 Å), and is 7.1 Å thick, with its lowest 55% of atoms held and Al outermost. In rev-vdW-DF2 it had the lowest surface energy of 29 endings of 9 low-index faces that aren't polar, each in its smallest cell, at chemical potentials midway between those of the film's equilibria with its two neighbouring solids.", "dft": "Plane-wave PAW DFT in our DFT code. Each adsorbed fragment and each step was calculated alone on a slab about 11 to 14 Å wide. Learned potentials proposed poses and paths, and rev-vdW-DF2 gave the structures and the adsorbates' harmonic vibrations. r²SCAN+rVV10, optB88-vdW and RPBE are single points on those. optB88-vdW is close kin to rev-vdW-DF2, so their agreement shows little. RPBE has no dispersion, and can leave a molecule unbound on those structures, which acts as a false barrier to its landing, so its kinetics means little for bulky precursors.", "network": "The steps were listed by rule: the loss of each ligand, the scissions of small fragments, chosen transfers of H and of ligands, and the ways to volatile products. A step outside that list may be faster. A metal complex or silane that any of our cycles doses is taken only in the pose in which it lands, even where a step makes it on the face. Some have a form that is lower by 0.2 to about 2 eV, so such a step can be far too slow. A larger ligand breaks down only by the one or two routes that a rough search with the learned potential PET-MAD found easiest, and takes H in one order. That choice matters: for one Ru precursor, adding other cycles' carbon fragments cut the growth 7 to 600 times, and the precursor's own deposition thousands of times. The co-reactant by itself runs on all this cycle's steps, which depend on the precursor's ligands, so its own deposit, and whether growth counts as self-limited, can differ greatly between cycles on one face.", "rates": "Harmonic transition-state theory, on the adsorbates' own modes less a saddle's lowest, with those under 50 cm⁻¹ raised to that, and ideal gases with their full entropy. There's no tunnelling, and equivalent paths count once. Diffusion and a molecule's landing in its adsorbed state are assumed to have no barrier. An atom joins or leaves a solid, with no barrier, as a bare adatom. On a flat face a lone one usually lies well above the solid, so the last ligand may leave more easily at a real step or island. A metal atom can also do so with one of the face's O, as at a kink, and in a further run with one halogen. Either can give etching, which may or may not be real. Where DFT's layers of a compound film's own elements, or of Al or Zn, gather into islands, atoms also pass straight between those and the solids, which can speed etching as well as growth, though a step's values are a lone adatom's. Other atoms first have to leave theirs.", "simulation": "Our own mean-field rate equations, with 15 sites a nm² and nothing fitted to measurements, ran from the clean face for up to 100 cycles. Residues can go on building up for thousands, so even a growth that isn't marked as still changing may later fall, or stop. By-products never return, one with a metal, Si or B but no C or H leaves no faster than its vapour pressure in that functional allows (where it isn't also a reactant, and the calculated solids and 100 Pa of O2 can make it up; RPBE's is often many powers of ten above the others', and can give false etching), and the face keeps its structure. In a cycle, residues stay on top and block the face, and a solid that their chemical potentials favour is only noted. The precursor was also run by itself, on the steps that all its cycles on this face share, and once more with its metal's carbides, nitrides, oxides and phosphides free to grow and one atomic layer of the film within reach. Any carbon of its own can also become graphite, with no barrier, in a third such run, and in no other. In those three its own O, and its N except on a nitride, are crowded as its other fragments are. No other solid has a surface of its own, so the model can miss the growth of an oxide that ends a real window. The cycles ended sooner only where they repeated exactly, or were very slow to integrate. Any others are marked as still changing if their deposit varied by over 5% plus 0.005 atoms a nm² in the last 30, unless they swing. A swing's mean can depend on the time steps. The metal and each calculated compound of the film's two elements can grow, with no barrier to nucleation or to mixing, though a bare metal atom reaches a compound only through its pure solid, and one atomic layer of the earlier film can react in each cycle, or in the whole of a reactant's run by itself. Many windows rest on that depth. Bare foreign adatoms that are under 1e-20 a site name no solid, unless the face also holds islands of them, or bare carbon chains.", "crowding": "A fragment's binding weakens as in DFT's layers of it, or of one with the same two or more atoms other than H, and steeply beyond the densest, which a small cell can make too sharp for a large ligand. Any other, and NH3, is raised by the layer's spreading pressure times its van der Waals footprint, and if it's volatile by at most its binding. Any attraction in DFT's layers is left out, unless single atoms gather into islands. A gas with a calculated vapour pressure counts as volatile above 1e-4 Pa, a sharp switch that can itself start or stop the growth. Only this cycle's own layers lend their curves, so another cycle on this face may crowd the same fragment differently. A molecule that may lie on top of the layer takes almost no room, so one that evaporates slowly can pile up past a layer. A metal complex's saddle is raised as its reactants are, and any other by the mean of its two sides. There are no hydrogen bonds between unlike species, so NH3 and H2O are hindered too much. In 5678 of our rev-vdW-DF2 calculations of a fragment or a saddle in a layer of another, made after this rule was chosen, the mean rise was 0.52 eV, and 0.80 eV by this rule, whose mean error was 0.50 eV (77% of the rises' mean size). 40% of those layers were of O, CO, Cl or F, and 75% on pure metals. A full layer can jam, since a step's products need their whole size in it, which can give a false lack of growth. Growth can be very sensitive to those sizes: making one residue 7% smaller cut one cycle's a hundredfold, and giving fragments that differ only in H their own sizes, in place of one, moved some onsets by over 200 K, in several functionals alike. The model also assumes that H crowds only H, that bare metal atoms crowd only each other, that a co-reactant's own O, N, halogen, Si, B, Al or Zn species crowd only each other (but for O beside a halide or oxide precursor), and that all the rest crowd each other. In DFT's layers those groups do crowd each other. The assumption stands in for a real layer's defects and for reactions on top of it, so the groups' amounts can add up to more than a real face holds. One further run has a single group. Where a layer was calculated in two cells, and its lone fragment binds more strongly in the wider one than in the narrower, that gain is left out, as is any smaller repulsion."}, "checks_against_measurements": ["This model missed our pass mark against published processes (70% of each outcome right, and temperatures within 50 K, better than guessing their median and 75% in order). So did an earlier version, whose cases guided its changes. It ran at its own doses, on flat faces, and is fitted to no case, but wasn't built blind to any. Growth counted, self-limited or not, at any temperature that the paper tried, unless one foreign solid stayed favoured. The figures are rev-vdW-DF2's. Its new cases are too few for a pass. Of 6 processes that grew the metal, it grew it in 3, but all of those are just old cases with one more dose. In 6 that grew an oxide or a nitride, it grew no metal, but nothing else either. For 7 precursors, its temperatures of decomposition were a mean 219 K from the published ones (42% of the absolute temperature; +162 K with its sign), or 120 K (23%; +40 K) if their carbon can become graphite, against 85 K for guessing their median. Many of the published ones are only upper bounds, and one is disputed. On the old cases, which are no test of the changes, it grew the metal in 19 of the 24 that did (RPBE in 4, and rev-vdW-DF2 in 2 if every adsorbate crowds every other), and wrongly in 3 of the 11 that didn't. It was off by 78 K (16%; +58 K) in 18 lowest reported temperatures of growth, against 47 K for guessing, and by 267 K (50%; +255 K) in 8 of decomposition, or 126 K (24%; +37 K) with graphite, against 86 K. Temperatures outside 50 to 650 °C count as those ends, and without graphite 9 of the 15 precursors didn't decompose below 650 °C. Most of the processes that grew the metal burn the ligands of Ru, Rh or Ir, and none confirms the model's growth from a chloride, or of a silicide or an aluminide.", "Against the tabulated enthalpies of 26 whole reactions of 12 precursors (halides, carbonyls and RuO₄), for each molecule of precursor, the mean absolute error was 1.57 eV (47% of the mean size) in rev-vdW-DF2, 1.59 (47%) in r²SCAN+rVV10, 1.94 (57%) in optB88-vdW and 1.76 (52%) in RPBE. Every one was too far uphill in every method, so the methods' spread doesn't show this error. VASP repeated three of them in all but RPBE, and was a further 0.05 to 0.36 eV uphill (2% to 13% of the error). In rev-vdW-DF2, 93 differences between them of over 0.3 eV (5.1 on average) were 15% off, and 95% had the right sign. So rev-vdW-DF2 missed our pass mark (0.5 eV and 15%). For 3 that burn two precursors' ligands, the mean absolute error was 5.53 eV (8.9% of the mean size) in rev-vdW-DF2, 4.46 (7.1%) in r²SCAN+rVV10, 5.67 (9.1%) in optB88-vdW and 4.88 (7.8%) in RPBE. So rev-vdW-DF2 missed our pass mark (the same).", "Against 15 barriers of small molecules on Ru, Rh, Ir and NiAl, derived from measurements (three are those of functionals that match molecular beams, one of them RPBE), the mean absolute error was 0.41 eV (46% of the mean size) in rev-vdW-DF2, 0.50 (55%) in r²SCAN+rVV10, 0.35 (39%) in optB88-vdW and 0.16 (18%) in RPBE. On average rev-vdW-DF2 put the 7 from the gas 0.56 eV (77%) too low, the 5 splittings on the surface 0.29 eV (31%) too low and the 3 recombinations 0.28 eV (22%) too high. In rev-vdW-DF2, 29 differences between them of over 0.2 eV (0.87 on average) were 58% off, and 86% had the right sign. So rev-vdW-DF2 missed our pass mark (0.2 eV and 25%, with differences under 50% off and 85% right in sign). RPBE met it. Trends between faces are barely tested. No measured case had a halogen, a precursor or a large ligand, or was on Mo or a silicide.", "Against 9 binding energies of H, O and small molecules on Ru, Rh and Ir, derived from measurements, the mean absolute error was 0.33 eV (29% of the mean size) in rev-vdW-DF2, 0.49 (43%) in r²SCAN+rVV10, 0.33 (29%) in optB88-vdW and 0.29 (25%) in RPBE. In rev-vdW-DF2, all of them were too strong. RPBE's error is mostly that of NH₃ and two alkanes, which it binds too weakly or not at all. In rev-vdW-DF2, 7 differences between them of over 0.2 eV (0.61 on average) were 25% off, and 100% had the right sign. So rev-vdW-DF2 missed our pass mark (0.2 eV and 25%, with differences under 50% off and 85% right in sign). Trends between faces are barely tested. No measured case had a halogen, a precursor or a large ligand, or was on Mo or a compound."], "this_network": {"fragments": 59, "steps": {"with a saddle": 73, "with no saddle on their lowest proposed path": 2, "with an estimated top": 1}, "layers": 13}, "how_steps_are_given": "Each functional's list is the reaction energy and the barrier (electronic, in eV), and log10 of the rate constant per second at 200, 300 and 400 °C. All are for the bare face, and count from reactants that lie apart, so crowding changes them. A rate is the constant times each reactant's coverage, and a landing's is for one site at its dose's pressure. The bonds and the prefactor are rev-vdW-DF2's, and the prefactor goes with the electronic barrier at 300 °C. The lists of fastest steps rank only scissions, chosen transfers and desorption, and not additions or most other reverse steps, which may be faster.", "cycle": {"simulation": "rev-vdW-DF2's at 300 °C", "outcome": "self-limited growth, off the film's composition, with solid C favoured", "its last cycle's balance for each Cu atom, to two figures, without traces but with side reactions, which an endless supply of gas can make huge": "Cu(P(CH3)3)Cp(g) + 1.4 Al(CH3)3(g) → 0.11 Cu9Al4(s) + AlCp(g) + P(CH3)3(g) + 0.41 C2H2(g) + 0.81 H2(g) + 3.5 CH3(g)", "route": "One closed route along that cycle's net flows, for one unit of Cu9Al4. Others run beside it, so its net reaction needn't be the balance. By rev-vdW-DF2's free energies, about 1e-3 Pa of each by-product would stop it, and the model lets none build up.", "net": {"reaction": "9 Cu(P(CH3)3)Cp(g) + 13 Al(CH3)3(g) → Cu9Al4(s) + 9 AlCp(g) + 9 P(CH3)3(g) + 39 CH3(g)", "electronic energy, and free energy at 200, 300 and 400 °C with each gas at 1 bar, in eV": {"rev-vdW-DF2": [70.37, 44.72, 40.2, 35.76], "r²SCAN+rVV10": [66.16, 40.51, 35.99, 31.56], "optB88-vdW": [69.79, 44.14, 39.63, 35.19], "RPBE": [65.61, 39.97, 35.45, 31.01]}, "agreement": "The functionals agree on the sign at 300 °C, where they differ by up to 4.75 eV, or 13% of its mean size.", "by_other_methods": {"about": "Enthalpy at 298 K, partly from measurement. The gases and the solid's free atoms are in each method, in Gaussians, with rev-vdW-DF2's vibrations. The atoms condense by their elements' measured enthalpies of sublimation (CRC Handbook, 2000), and a compound forms from its elements in rev-vdW-DF2. It has no spin–orbit coupling, whose lowering of a heavy atom would put deposition further downhill. No rate or simulation uses it. Against the tabulated enthalpies of 12 reductions of gaseous halides and oxides by H₂, the mean absolute error was 0.46 eV (20% of the mean size) in ωB97M-V, 0.55 (23%) in ωB97M(2) and 0.35 (15%) in CCSD(T). So ωB97M-V missed our pass mark (0.5 eV and 15%). On the 26 reactions by which the slabs' methods were checked, the mean absolute error was 0.72 eV (21% of the mean size) in ωB97M-V, 0.85 (25%) in ωB97M(2) and 0.32 (9.4%) in CCSD(T). On the 3 that burn ligands, the mean absolute error was 1.68 eV (2.7% of the mean size) in ωB97M-V, 1.68 (2.7%) in ωB97M(2) and 0.32 (2.1%) in CCSD(T) (on the 1 that gave a value). No scored case had Rh or Ir.", "enthalpy_at_25_°C_eV": {"CCSD(T)": 72.05, "ωB97M-V": 69.1, "ωB97M(2)": 73.7}}}, "doses": [{"dose": "Cu(P(CH3)3)Cp", "sum": "9/4 Cu9Al4(s) + 9 Cu(P(CH3)3)Cp(g) → 9 AlCp(g) + 117/4 Cu* + 9 P(CH3)3(g)", "steps": [{"step": "Cu(P(CH3)3)Cp(g) → Cu(P(CH3)3)(Cp)*", "times": "9", "rev-vdW-DF2": [-1.77, 0.0, 3.8, 3.7, 3.7], "r²SCAN+rVV10": [-1.78, 0.0, 3.8, 3.7, 3.7], "optB88-vdW": [-1.93, 0.0, 3.8, 3.7, 3.7], "RPBE": [-0.47, 0.0, 3.2, 2.5, 2.0]}, {"step": "Cu(P(CH3)3)(Cp)* → Cu(P(CH3)3)* + (Cp)*", "times": "9", "rev-vdW-DF2": [-0.89, 0.04, 12.1, 12.2, 12.2], "r²SCAN+rVV10": [-0.95, 0.06, 11.9, 12.0, 12.1], "optB88-vdW": [-0.81, 0.03, 12.2, 12.2, 12.3], "RPBE": [-1.02, 0.01, 12.4, 12.4, 12.4], "bonds_at_the_saddle": "Cu–C 2.60 Å", "log10_prefactor": 12.5}, {"step": "Cu(P(CH3)3)* → Cu* + P(CH3)3*", "times": "9", "rev-vdW-DF2": [0.51, 0.77, 4.7, 6.0, 7.0], "r²SCAN+rVV10": [0.49, 0.94, 2.9, 4.6, 5.8], "optB88-vdW": [0.45, 0.74, 5.0, 6.3, 7.3], "RPBE": [0.7, 0.92, 3.0, 4.7, 5.9], "bonds_at_the_saddle": "Cu–P 2.78 Å", "log10_prefactor": 12.8}, {"step": "P(CH3)3* → P(CH3)3(g)", "times": "9", "rev-vdW-DF2": [1.19, 1.19, 4.4, 6.4, 7.7], "r²SCAN+rVV10": [1.32, 1.32, 3.0, 5.2, 6.8], "optB88-vdW": [1.22, 1.22, 4.0, 6.1, 7.5], "RPBE": [0.5, 0.5, 11.8, 12.5, 12.9], "log10_prefactor": 16.8}, {"step": "1/4 Cu9Al4(s) → 9/4 Cu(s) + Al*", "times": "5", "reaction_energy_eV": {"rev-vdW-DF2": 0.75, "r²SCAN+rVV10": 0.91, "optB88-vdW": 0.67, "RPBE": 0.72}}, {"step": "Al* + (Cp)* → Al(Cp)*", "times": "9", "note": "Its lowest proposed path had no saddle. Any further barrier is the height of a pose on that path over the lowest one.", "rev-vdW-DF2": [0.37, 2.2, 4.0, 5.3], "r²SCAN+rVV10": [0.28, 0.96, 2.5, 4.3, 5.5], "optB88-vdW": [0.37, 0.97, 2.4, 4.2, 5.4], "RPBE": [0.07, 1.06, 1.4, 3.4, 4.8], "log10_prefactor": 12.7}, {"step": "Al(Cp)* → AlCp(g)", "times": "9", "rev-vdW-DF2": [1.29, 1.29, 2.9, 5.1, 6.6], "r²SCAN+rVV10": [1.55, 1.55, 0.1, 2.8, 4.7], "optB88-vdW": [1.28, 1.28, 3.0, 5.2, 6.7], "RPBE": [0.85, 0.85, 7.6, 9.0, 9.9], "log10_prefactor": 16.5}, {"step": "Cu(s) → Cu*", "times": "81/4", "reaction_energy_eV": {"rev-vdW-DF2": 0.4, "r²SCAN+rVV10": 0.4, "optB88-vdW": 0.36, "RPBE": 0.32}}, {"step": "1/5 Cu9Al4(s) + Al* → 9/5 CuAl(s)", "times": "5", "reaction_energy_eV": {"rev-vdW-DF2": -0.31, "r²SCAN+rVV10": -0.42, "optB88-vdW": -0.28, "RPBE": -0.26}}, {"step": "CuAl(s) → Cu(s) + Al*", "times": "9", "reaction_energy_eV": {"rev-vdW-DF2": 0.51, "r²SCAN+rVV10": 0.64, "optB88-vdW": 0.46, "RPBE": 0.46}}]}, {"dose": "Al(CH3)3", "sum": "13 Al(CH3)3(g) + 117/4 Cu* → 13/4 Cu9Al4(s) + 39 CH3(g)", "steps": [{"step": "Al(CH3)3(g) → Al(CH3)3*", "times": "13", "rev-vdW-DF2": [0.0, 5.0, 4.9, 4.9], "r²SCAN+rVV10": [-1.14, 0.0, 5.0, 4.9, 4.9], "optB88-vdW": [-1.03, 0.0, 5.0, 4.9, 4.9], "RPBE": [0.0, 2.3, 2.1, 2.0]}, {"step": "Al(CH3)3* → Al(CH3)2* + CH3*", "times": "13", "rev-vdW-DF2": [-0.06, 0.16, 9.7, 10.0, 10.2], "r²SCAN+rVV10": [-0.05, 0.1, 10.4, 10.6, 10.7], "optB88-vdW": [-0.02, 0.23, 9.0, 9.4, 9.7], "RPBE": [-0.09, 0.29, 8.4, 8.9, 9.3], "bonds_at_the_saddle": "Al–C 2.66 Å", "log10_prefactor": 11.5}, {"step": "Al(CH3)2* → Al(CH3)* + CH3*", "times": "13", "rev-vdW-DF2": [-0.16, 0.08, 12.0, 12.1, 12.2], "r²SCAN+rVV10": [-0.07, 0.15, 11.3, 11.6, 11.8], "optB88-vdW": [-0.19, 0.06, 12.2, 12.3, 12.4], "RPBE": [-0.34, 0.05, 12.3, 12.4, 12.5], "bonds_at_the_saddle": "Al–C 2.68 Å", "log10_prefactor": 12.8}, {"step": "Al(CH3)* → Al* + CH3*", "times": "13", "rev-vdW-DF2": [-0.18, 0.32, 8.5, 9.1, 9.4], "r²SCAN+rVV10": [-0.04, 0.44, 7.2, 8.0, 8.5], "optB88-vdW": [-0.23, 0.31, 8.6, 9.1, 9.5], "RPBE": [-0.16, 0.45, 7.1, 7.9, 8.5], "bonds_at_the_saddle": "Al–C 2.38 Å", "log10_prefactor": 11.9}, {"step": "CH3* → CH3(g)", "times": "39", "rev-vdW-DF2": [2.27, 2.27, -7.6, -3.6, -0.8], "r²SCAN+rVV10": [2.11, 2.11, -5.8, -2.1, 0.4], "optB88-vdW": [2.3, 2.3, -7.8, -3.8, -1.0], "RPBE": [1.95, 1.95, -4.1, -0.8, 1.6], "log10_prefactor": 16.4}, {"step": "Cu* → Cu(s)", "times": "117/4", "reaction_energy_eV": {"rev-vdW-DF2": -0.4, "r²SCAN+rVV10": -0.4, "optB88-vdW": -0.36, "RPBE": -0.32}}, {"step": "Cu(s) + Al* → CuAl(s)", "times": "13", "reaction_energy_eV": {"rev-vdW-DF2": -0.51, "r²SCAN+rVV10": -0.64, "optB88-vdW": -0.46, "RPBE": -0.46}}, {"step": "9/5 CuAl(s) → 1/5 Cu9Al4(s) + Al*", "times": "65/9", "reaction_energy_eV": {"rev-vdW-DF2": 0.31, "r²SCAN+rVV10": 0.42, "optB88-vdW": 0.28, "RPBE": 0.26}}, {"step": "9/4 Cu(s) + Al* → 1/4 Cu9Al4(s)", "times": "65/9", "reaction_energy_eV": {"rev-vdW-DF2": -0.75, "r²SCAN+rVV10": -0.91, "optB88-vdW": -0.67, "RPBE": -0.72}}]}]}, "competing_reactions": {"fastest_steps_of_each_reactant_and_ligand": {"Cu(P(CH3)3)(Cp)*": [{"step": "Cu(P(CH3)3)(Cp)* → Cu(P(CH3)3)* + (Cp)*", "values": "as above"}, {"step": "Cu(P(CH3)3)(Cp)* + H* → Cu(P(CH3)3)* + CpH*", "note": "Its top isn't a converged saddle, but is held where a learned potential's was.", "rev-vdW-DF2": [-1.32, 9.2, 9.6, 9.9], "r²SCAN+rVV10": [-1.59, 0.09, 10.5, 10.7, 10.8], "optB88-vdW": [-1.19, 0.26, 8.7, 9.2, 9.6], "RPBE": [-1.36, 0.32, 8.1, 8.7, 9.1], "log10_prefactor": 11.5}, {"step": "Cu(P(CH3)3)(Cp)* → Cu(Cp)* + P(CH3)3*", "rev-vdW-DF2": [-0.46, 0.35, 8.8, 9.5, 9.9], "r²SCAN+rVV10": [-0.61, 0.39, 8.4, 9.1, 9.7], "optB88-vdW": [-0.39, 0.36, 8.8, 9.5, 9.9], "RPBE": [-0.67, 0.41, 8.2, 9.0, 9.5], "bonds_at_the_saddle": "Cu–P 2.76 Å", "log10_prefactor": 12.6}, {"step": "Cu(P(CH3)3)(Cp)* → Cu(P(CH3)3)Cp(g)", "rev-vdW-DF2": [1.77, 1.77, -0.3, 2.9, 5.1], "r²SCAN+rVV10": [1.78, 1.78, -0.4, 2.7, 4.9], "optB88-vdW": [1.93, 1.93, -2.0, 1.4, 3.8], "RPBE": [0.47, 0.47, 13.0, 13.1, 13.1], "log10_prefactor": 18.4}], "Al(CH3)3*": [{"step": "Al(CH3)3* → Al(CH3)2* + CH3*", "values": "as above"}, {"step": "Al(CH3)3* → Al(CH3)3(g)", "rev-vdW-DF2": [7.4, 9.1, 10.2], "r²SCAN+rVV10": [1.14, 1.14, 5.8, 7.7, 9.1], "optB88-vdW": [1.03, 1.03, 6.9, 8.7, 9.9], "RPBE": [13.0, 13.1, 13.1], "log10_prefactor": 17.7}], "P(CH3)3*": [{"step": "P(CH3)3* → P(CH3)3(g)", "values": "as above"}, {"step": "P(CH3)3* → P(CH3)2* + CH3*", "rev-vdW-DF2": [-0.2, 1.59, -3.1, -0.2, 1.8], "r²SCAN+rVV10": [-0.12, 1.73, -4.5, -1.4, 0.8], "optB88-vdW": [-0.27, 1.61, -3.3, -0.4, 1.7], "RPBE": [-0.29, 1.74, -4.6, -1.4, 0.8], "bonds_at_the_saddle": "C–P 2.37 Å", "log10_prefactor": 13.8}], "(Cp)*": [{"step": "(Cp)* → cyclo[CCHCHCHCH]* + H*", "rev-vdW-DF2": [0.01, 1.34, -0.6, 1.6, 3.1], "r²SCAN+rVV10": [-0.12, 1.23, 0.6, 2.6, 4.0], "optB88-vdW": [-0.06, 1.34, -0.6, 1.6, 3.1], "RPBE": [0.08, 1.53, -2.6, -0.1, 1.7], "bonds_at_the_saddle": "C–H 1.56 Å", "log10_prefactor": 13.4}, {"step": "(Cp)* → CHCHCHCHCH*", "rev-vdW-DF2": [0.06, 1.49, -2.7, -0.2, 1.7], "r²SCAN+rVV10": [-0.14, 1.49, -2.7, -0.1, 1.7], "optB88-vdW": [-0.01, 1.4, -1.8, 0.6, 2.3], "RPBE": [0.31, 1.61, -4.0, -1.2, 0.8], "bonds_at_the_saddle": "C–C 2.34 Å", "log10_prefactor": 12.9}], "CH3*": [{"step": "CH3* → CH2* + H*", "rev-vdW-DF2": [-0.02, 1.47, -2.2, 0.3, 2.0], "r²SCAN+rVV10": [-0.15, 1.42, -1.6, 0.7, 2.4], "optB88-vdW": [-0.06, 1.52, -2.7, -0.1, 1.7], "RPBE": [0.11, 1.64, -4.0, -1.2, 0.8], "bonds_at_the_saddle": "C–H 1.74 Å", "log10_prefactor": 13.2}, {"step": "CH3* → CH3(g)", "values": "as above"}]}, "the_precursor_alone": {"about": "One dose and purge of the precursor on the clean face at 400 °C, in rev-vdW-DF2's simulation.", "gases_given_off_less_taken_up_per_nm2": {"Cu(P(CH3)3)Cp(g)": -18, "P(CH3)3(g)": 18, "AlCp(g)": 10, "CpH(g)": 5.4, "H2(g)": 0.18, "C2H2(g)": 0.17}, "left_on_each_nm2": {"Cu*": 7.0, "cyclo[CCCHCHCH]*": 2.8, "C*": 0.098}, "one_of_its_routes": "Cu(P(CH3)3)Cp(g) → Cu(s) + 2/3 CpH(g) + P(CH3)3(g) + 1/3 cyclo[CCCHCHCH]*", "steps": [{"step": "Cu(P(CH3)3)Cp(g) → Cu(P(CH3)3)(Cp)*", "values": "as above"}, {"step": "Cu(P(CH3)3)(Cp)* → Cu(P(CH3)3)* + (Cp)*", "values": "as above"}, {"step": "Cu(P(CH3)3)* → Cu* + P(CH3)3*", "values": "as above"}, {"step": "(Cp)* → cyclo[CCHCHCHCH]* + H*", "times": "1/3", "values": "as above"}, {"step": "cyclo[CCHCHCHCH]* → cyclo[CCCHCHCH]* + H*", "times": "1/3", "rev-vdW-DF2": [0.32, 1.33, 0.8, 3.0, 4.6], "r²SCAN+rVV10": [0.48, 1.56, -1.7, 0.9, 2.8], "optB88-vdW": [0.19, 1.24, 1.8, 3.8, 5.2], "RPBE": [0.36, 1.26, 1.5, 3.6, 5.0], "bonds_at_the_saddle": "C–H 1.60 Å", "log10_prefactor": 14.7}, {"step": "(Cp)* + H* → CpH*", "times": "2/3", "rev-vdW-DF2": [-0.42, 0.64, 5.4, 6.5, 7.3], "r²SCAN+rVV10": [-0.64, 0.68, 5.0, 6.2, 7.0], "optB88-vdW": [-0.39, 0.67, 5.1, 6.3, 7.1], "RPBE": [-0.34, 0.7, 4.8, 6.0, 6.8], "bonds_at_the_saddle": "C–H 1.63 Å", "log10_prefactor": 12.2}, {"step": "CpH* → CpH(g)", "times": "2/3", "rev-vdW-DF2": [1.52, 1.52, 2.3, 5.0, 6.9], "r²SCAN+rVV10": [1.73, 1.73, 0.1, 3.2, 5.3], "optB88-vdW": [1.57, 1.57, 1.8, 4.6, 6.5], "RPBE": [0.62, 0.62, 12.0, 13.0, 13.1], "log10_prefactor": 18.4}, {"step": "P(CH3)3* → P(CH3)3(g)", "values": "as above"}, {"step": "Cu* → Cu(s)", "values": "as above"}]}, "by_thermodynamics": {"about": "Each reactant's most favourable overall reaction by itself or with the film, whatever its rate, among the calculated solids and this network's gases, by rev-vdW-DF2's free energy at 300 °C.", "Cu(P(CH3)3)Cp": {"reaction": "38/3 CuAl2(s) + Cu(P(CH3)3)Cp(g) → 8/3 Al4C3(s) + 41/3 CuAl(s) + AlP(s) + 7 H2(g)", "electronic energy, and free energy at 200, 300 and 400 °C with each gas at 1 bar, in eV": {"rev-vdW-DF2": [-4.44, -8.19, -8.65, -9.12], "r²SCAN+rVV10": [-5.61, -9.37, -9.83, -10.3], "optB88-vdW": [-6.18, -9.93, -10.39, -10.86], "RPBE": [-0.82, -4.57, -5.03, -5.5]}, "agreement": "The functionals agree on the sign at 300 °C, where they differ by up to 5.36 eV, or 63% of its mean size."}, "Al(CH3)3": {"reaction": "3 CuAl2(s) + Al(CH3)3(g) → Al4C3(s) + 3 CuAl(s) + 9/2 H2(g)", "electronic energy, and free energy at 200, 300 and 400 °C with each gas at 1 bar, in eV": {"rev-vdW-DF2": [-0.13, -2.18, -2.44, -2.7], "r²SCAN+rVV10": [-0.29, -2.34, -2.6, -2.87], "optB88-vdW": [-0.52, -2.57, -2.83, -3.1], "RPBE": [1.31, -0.74, -1.0, -1.27]}, "agreement": "The functionals agree on the sign at 300 °C, where they differ by up to 1.83 eV, or 83% of its mean size."}}, "decomposition_in_the_gas": {"method": "Single points in Gaussian bases in our DFT code, on PBE0-D3(BJ) structures, for the single steps that a search with the learned potential OrbMol-v2 found likeliest. Saddles have transition-state theory's rates, and bonds that break without one a ceiling, from rejoining at every collision. The rates are for 10 Pa of the vapour in 100 Pa of N2, and are forward ones alone, so less is lost where the products rejoin. Surfaces, chains and routes of several steps aren't counted, and can be far faster. Against 5 measured rates of silanes' and aluminium alkyls' eliminations at high pressure, the rates were off by a mean factor of 18.1 in ωB97M-V, 19.8 in PBE0-D3(BJ) and 86.0 in r²SCAN-D4. As free-energy barriers, in ωB97M-V, 8 differences between them of over 0.2 eV (0.68 on average) were 29% off, and 100% had the right sign. So ωB97M-V missed our pass mark (tenfold, with differences under 50% off and 85% right in sign). No transition metal's rate was checked, nor the slowing at low pressure. These rates aren't in the simulation.", "Cu(P(CH3)3)Cp": {"fastest_at_400_°C": "Cu(P(CH3)3)Cp → CuCp + P(CH3)3", "doubts": ["Some of these results are doubtful; see the notes after them."], "log10 of a ceiling on the calculated channels' forward rate per second at 200, 300 and 400 °C": {"ωB97M-V": [-5.2, -1.2, 1.6], "PBE0-D3(BJ)": [-7.0, -2.7, 0.3], "r²SCAN-D4": [-10.7, -5.7, -2.3], "ωB97M(2)": [-9.4, -4.7, -1.4], "CCSD(T)": [-8.1, -3.6, -0.4]}, "notes_on_the_results": {"doubts": ["ωB97M-V's energy of Cu(P(CH3)3)Cp → CuCp + P(CH3)3 is 26 kJ/mol below CCSD(T)'s 240 (both electronic), so the main value is unsure."]}}, "Al(CH3)3": {"fastest_at_400_°C": "Al(CH3)3 → Al(CH3)2 + CH3", "log10 of a ceiling on the calculated channels' forward rate per second at 200, 300 and 400 °C": {"ωB97M-V": [-21.6, -14.8, -9.9], "PBE0-D3(BJ)": [-18.9, -12.6, -8.1], "r²SCAN-D4": [-17.6, -11.4, -7.1], "ωB97M(2)": [-21.1, -14.3, -9.6], "CCSD(T)": [-20.3, -13.7, -9.0]}}}}, "simulated_growth": {"about": "Simulated every 25 °C. Growth is the metal's atoms a nm² in the last cycle, and counts from 0.15. It's unlimited, as in chemical vapour deposition, if it's over 30 or if a dose of the precursor by itself still deposits over a quarter as much after 200 to 1,900 s of it, on the shared steps, which lack any traps or routes that this cycle's add. That deposit may then still be changing, by tenfold or more. What one reactant deposits otherwise is named at about that share, and etching is a net loss of the metal. Such rates assume an endless supply of gas. Self-limited growth needn't be saturated, since the cycle may clear the residues that stop a reactant by itself. A window is where growth is self-limited, the metal's share of the deposit is within 9 at.% of the film's, the precursor doesn't go on depositing with its residues, and no foreign solid is named. One is named only if it's favoured at the end of every dose (in unlimited growth, of the precursor's), among the elements and the incomplete set of compounds, nearly all binary, that were calculated. The face also has to hold over one atom a nm² of each of its foreign elements, even if only in whole ligands, so a solid may be favoured within a window too. Of several, the one that gains most for each of its atoms is named, though another may be more stable. Where the cycles swing, and no solid passes that test in all of them, one that passes it in over half of them is named. All four functionals put every checked deposition from a halide, a carbonyl or RuO4 too far uphill, by about half of its enthalpy's mean size, so a lack of growth, or etching, may be false even where they agree.", "doubt": "As the precursor lands, a ligand already lets go of much of its hold on the metal, so its binding includes that, and its first barriers aren't those of the whole molecule. Whether a search finds such a form is partly chance, and can make similar precursors' binding differ by over 2 eV. The precursor's carbon has no sink in the model's main runs, so any that stays shuts the face, and limits the growth by assumption. A lack of deposition by the precursor alone, or a window's upper end, is therefore no sign that it's stable. In the other limit, if its carbon can also become graphite with no barrier, which may be too easy, the precursor alone first goes on depositing at 325 °C in rev-vdW-DF2. Only bare C atoms and chains become graphite, so any other fragments can jam the face, and delay that by over 100 K. At 400 °C in optB88-vdW the cycles don't settle, but swing, and their mean is given. Such swings need the model's uniform layer, and may not be real. Near or below the simulated amounts of Cu* and CH3*, DFT's layers rebuild the face or react, so their saturation is unsure, and a real face may go on reacting.", "rev-vdW-DF2": {"outcomes": {"50 °C": "no growth of CuAl2", "75 to 275 °C": "no growth of CuAl2, with solid C favoured", "300 °C": "self-limited growth, off the film's composition, with solid C favoured", "325 to 375 °C": "growth, off the film's composition, with solid C favoured; the co-reactant by itself, from the clean face, goes on depositing its own metal", "400 °C": "growth, with solid C favoured; the co-reactant by itself, from the clean face, goes on depositing its own metal", "425 to 450 °C": "growth, off the film's composition, with solid C favoured; a dose converts or removes nearly all of the main solid within reach, so the amounts may depend on that assumed depth; the co-reactant by itself, from the clean face, goes on depositing its own metal", "475 to 650 °C": "the cycles deposit an excess of the co-reactant's metal, off the film's composition, with solid C favoured; a dose converts or removes nearly all of the main solid within reach, so the amounts may depend on that assumed depth; the co-reactant by itself, from the clean face, goes on depositing its own metal"}, "°C": [100, 150, 200, 250, 300, 350, 400], "Cu in a cycle": [0, 0.029, 0, 0.028, 0.32, 0.82, 1.1], "Al in a cycle": [0, 0, 0.011, 0.012, 0.14, 0.64, 3.1], "Cu from the precursor alone, with no sink for its carbon": [0, 0.0062, 0, 0, 0.012, 0, 0], "Cu from the precursor alone, if its residues can form solids, and its carbon graphite, with no barrier": [0, 0.0062, 0, 0.019, 0.12, 1.6, 8.0], "atoms from Al(CH3)3 alone, in one dose after a long exposure of the clean face": [0, 0, 0, 0, 0.052, 0.47, 5.2], "still_changing_in_the_last_cycle": "150 and 200 to 250 °C", "earlier_cycles_that_did_grow_where_the_last_doesn't,_if_ten_or_more": {"250 °C": 17, "275 °C": 15}, "where_the_layer_swings_from_cycle_to_cycle_so_that_the_last_ones'_mean_is_given": "450 to 500 °C", "C left in broken ligands by its first dose": [0.013, 0.86, 8.3, 14, 14, 14, 14], "at_275_°C_where_the_cycles_give_no_growth": {"left_on_each_nm2": {"cyclo[CCCHCHCH]*": 2.8, "CH*": 1.4, "CH2*": 1.1, "Cu*": 0.86}, "most_limiting_step": "2 CH* → C2H2*, in the dose and purge of Al(CH3)3. Its barrier on the bare face is 2.03 eV. Made ten times faster both ways, it raises the growth a few cycles later from 0.12 to 0.28, the most of 12 tried that pile up no residue. Over the last 20 of 200 more cycles the mean growth is 0.28 with that haste, and 0.12 without."}}, "r²SCAN+rVV10": {"outcomes": {"50 °C": "no growth of CuAl2", "75 to 250 °C": "no growth of CuAl2, with solid C favoured", "275 to 300 °C": "no growth of CuAl2, with solid C favoured; the co-reactant by itself, from the clean face, goes on depositing its own metal", "325 °C": "the cycles deposit an excess of the co-reactant's metal, with solid C favoured; the co-reactant by itself, from the clean face, goes on depositing its own metal", "350 to 375 °C": "growth, off the film's composition, with solid C favoured; the co-reactant by itself, from the clean face, goes on depositing its own metal", "400 °C": "the cycles deposit an excess of the co-reactant's metal, off the film's composition, with solid C favoured; the co-reactant by itself, from the clean face, goes on depositing its own metal", "425 to 650 °C": "the cycles deposit an excess of the co-reactant's metal, off the film's composition, with solid C favoured; a dose converts or removes nearly all of the main solid within reach, so the amounts may depend on that assumed depth; the co-reactant by itself, from the clean face, goes on depositing its own metal"}, "°C": [100, 150, 200, 250, 300, 350, 400], "Cu in a cycle": [0.0051, 0, 0.028, 0, 0.015, 0.2, 0.44], "Al in a cycle": [0, 0, 0.013, 0.2, 0.76, 8.6, 69], "Cu from the precursor alone, with no sink for its carbon": [0.022, 0, 0, 0, 0.026, 0.014, 0], "Cu from the precursor alone, if its residues can form solids, and its carbon graphite, with no barrier": [0.022, 0, 0, 0.016, 0.015, 0.25, 2.0], "atoms from Al(CH3)3 alone, in one dose after a long exposure of the clean face": [0, 0.0055, 0, 0.042, 0.78, 8.8, 70], "still_changing_in_the_last_cycle": "75 and 250 to 275 °C", "earlier_cycles_that_did_grow_where_the_last_doesn't,_if_ten_or_more": {"50 °C": 17, "100 °C": 16, "250 °C": 87, "275 °C": 51, "300 °C": 40}, "C left in broken ligands by its first dose": [0.34, 10, 14, 14, 14, 14, 14], "at_300_°C_where_the_cycles_give_no_growth": {"left_on_each_nm2": {"Al*": 7.3, "cyclo[CCCHCHCH]*": 2.8, "CH2*": 2.1, "CH*": 0.74}, "most_limiting_step": "2 CH* → C2H2*, in the dose and purge of Al(CH3)3. Its barrier on the bare face is 2.12 eV. Made ten times faster both ways, it raises the growth a few cycles later from 0.015 to 0.21, the most of 10 tried that pile up no residue. Over the last 20 of 200 more cycles the mean growth is 0.3 with that haste, and 0.014 without."}}, "optB88-vdW": {"outcomes": {"50 °C": "no growth of CuAl2", "75 to 250 °C": "no growth of CuAl2, with solid C favoured", "275 to 300 °C": "self-limited growth, off the film's composition, with solid C favoured", "325 to 350 °C": "self-limited growth, off the film's composition, with solid C favoured; a dose converts or removes nearly all of the main solid within reach, so the amounts may depend on that assumed depth", "375 °C": "growth, off the film's composition, with solid C favoured; the co-reactant by itself, from the clean face, goes on depositing its own metal", "400 °C": "growth, off the film's composition, with solid C favoured; a dose converts or removes nearly all of the main solid within reach, so the amounts may depend on that assumed depth; the co-reactant by itself, from the clean face, goes on depositing its own metal", "425 to 450 °C": "growth, with solid C favoured; a dose converts or removes nearly all of the main solid within reach, so the amounts may depend on that assumed depth; the co-reactant by itself, from the clean face, goes on depositing its own metal", "475 °C": "growth, off the film's composition, with solid C favoured; a dose converts or removes nearly all of the main solid within reach, so the amounts may depend on that assumed depth; the co-reactant by itself, from the clean face, goes on depositing its own metal", "500 °C": "the cycles deposit an excess of the co-reactant's metal, off the film's composition, with solid C favoured; a dose converts or removes nearly all of the main solid within reach, so the amounts may depend on that assumed depth; the co-reactant by itself, from the clean face, goes on depositing its own metal", "525 to 650 °C": "unlimited growth, off the film's composition, with solid C favoured; a dose converts or removes nearly all of the main solid within reach, so the amounts may depend on that assumed depth; the co-reactant by itself, from the clean face, goes on depositing its own metal"}, "°C": [100, 150, 200, 250, 300, 350, 400], "Cu in a cycle": [0, 0.026, 0.027, 0.035, 0.7, 4.7, 6.4], "Al in a cycle": [0, 0, 0, 0.026, 0.28, 2.2, 6.4], "Cu from the precursor alone, with no sink for its carbon": [0.0053, 0, 0.0095, 0.021, 0, 0, 0], "Cu from the precursor alone, if its residues can form solids, and its carbon graphite, with no barrier": [0.0053, 0, 0.012, 0.019, 0.012, 1.6, 10], "atoms from Al(CH3)3 alone, in one dose after a long exposure of the clean face": [0, 0, 0, 0, 0.037, 0.39, 4.6], "still_changing_in_the_last_cycle": "250 °C", "earlier_cycles_that_did_grow_where_the_last_doesn't,_if_ten_or_more": {"250 °C": 27}, "where_the_layer_swings_from_cycle_to_cycle_so_that_the_last_ones'_mean_is_given": "400 to 475 °C", "C left in broken ligands by its first dose": [0.014, 0.92, 8.8, 14, 14, 14, 16], "at_250_°C_where_the_cycles_give_no_growth": {"left_on_each_nm2": {"Cu*": 2.9, "cyclo[CCCHCHCH]*": 2.6, "CH*": 1.9, "CH2*": 1.1}, "most_limiting_step": "2 CH* → C2H2*, in the dose and purge of Al(CH3)3. Its barrier on the bare face is 2.10 eV. Made ten times faster both ways, it raises the growth a few cycles later from 0.034 to 0.67, the most of 11 tried that pile up no residue. Over the last 20 of 200 more cycles the mean growth is 0.11 with that haste, and 0.032 without."}}, "RPBE": {"outcomes": {"50 to 100 °C": "no growth of CuAl2", "125 to 175 °C": "no growth of CuAl2, with solid C favoured", "200 to 250 °C": "self-limited growth, off the film's composition, with solid C favoured", "275 °C": "no growth of CuAl2, with solid C favoured", "300 to 325 °C": "no growth of CuAl2, with solid C favoured; the co-reactant by itself, from the clean face, goes on depositing its own metal", "350 to 375 °C": "growth, off the film's composition, with solid C favoured; the co-reactant by itself, from the clean face, goes on depositing its own metal", "400 °C": "growth, with solid C favoured; the co-reactant by itself, from the clean face, goes on depositing its own metal", "425 to 650 °C": "growth, off the film's composition, with solid C favoured; the co-reactant by itself, from the clean face, goes on depositing its own metal"}, "°C": [100, 150, 200, 250, 300, 350, 400], "Cu in a cycle": [0, 0.013, 0.2, 0.15, 0.08, 0.17, 0.65], "Al in a cycle": [0, 0, 0.016, 0.07, 0.23, 1.4, 1.6], "Cu from the precursor alone, with no sink for its carbon": [-0.032, 0, 0.012, 0.024, 0.0062, 0, 0.007], "Cu from the precursor alone, if its residues can form solids, and its carbon graphite, with no barrier": [-0.032, 0, 0.012, 0.025, 0.026, 0.026, 0.27], "atoms from Al(CH3)3 alone, in one dose after a long exposure of the clean face": [0, 0, 0, 0, 0.26, 1.6, 2.2], "still_changing_in_the_last_cycle": "200 to 300 and 400 °C", "earlier_cycles_that_did_grow_where_the_last_doesn't,_if_ten_or_more": {"175 °C": 25, "275 °C": 71, "300 °C": 44, "325 °C": 44}, "C left in broken ligands by its first dose": [0, 0, 0.1, 1.8, 5.8, 7.1, 7.3], "at_175_°C_where_the_cycles_give_no_growth": {"left_on_each_nm2": {"Cu*": 11, "CH3*": 4.9, "CH*": 0.51}, "most_limiting_step": "CH3* → CH3(g), in the dose and purge of Al(CH3)3. Its barrier on the bare face is 1.95 eV. Made ten times faster both ways, it raises the growth a few cycles later from 0.066 to 0.2, the most of 13 tried that pile up no residue. Over the last 20 of 200 more cycles the mean growth is 0.19 with that haste, and 0.06 without."}}, "rev-vdW-DF2, if every adsorbate crowds every other": {"50 °C": "no growth of CuAl2", "75 to 325 °C": "no growth of CuAl2, with solid C favoured", "350 to 525 °C": "no growth of CuAl2, with solid C favoured; the co-reactant by itself, from the clean face, goes on depositing its own metal", "550 to 650 °C": "the cycles deposit an excess of the co-reactant's metal, off the film's composition, with solid C favoured; a dose converts or removes nearly all of the main solid within reach, so the amounts may depend on that assumed depth; the co-reactant by itself, from the clean face, goes on depositing its own metal"}}, "one_simulated_cycle": {"about": "Cycle 100 of rev-vdW-DF2's simulation at 300 °C, on each nm². Only the largest amounts are given.", "doses": [{"dose": "Cu(P(CH3)3)Cp", "gases_given_off_less_taken_up": {"AlCp(g)": 0.32, "Cu(P(CH3)3)Cp(g)": -0.32, "P(CH3)3(g)": 0.32, "H2(g)": 0.055, "C2H2(g)": 0.042}, "left_after_its_purge": {"cyclo[CCCHCHCH]*": 2.8, "CH*": 1.4, "Cu*": 1.1, "CH2*": 0.44}, "change_in_solids": {"Cu3Al(s)": 0.14, "Cu9Al4(s)": -0.095, "CuAl(s)": -0.036}}, {"dose": "Al(CH3)3", "gases_given_off_less_taken_up": {"CH3(g)": 1.1, "Al(CH3)3(g)": -0.47, "C2H2(g)": 0.09, "CH4(g)": 0.007}, "left_after_its_purge": {"cyclo[CCCHCHCH]*": 2.8, "CH*": 1.3, "CH2*": 0.55, "Cu*": 0.34}, "change_in_solids": {"Cu3Al(s)": -0.13, "Cu9Al4(s)": 0.13, "CuAl(s)": 0.037}}]}, "simulated_window_up_to_400_°C": {"rev-vdW-DF2": "none", "r²SCAN+rVV10": "none", "optB88-vdW": "none", "RPBE": "none", "agreement": "No functional has one.", "rev-vdW-DF2, if every adsorbate crowds every other": "none", "self-limited growth, without the window's other conditions": {"rev-vdW-DF2": "300 °C", "r²SCAN+rVV10": "none", "optB88-vdW": "275 to 350 °C", "RPBE": "200 to 250 °C"}}}